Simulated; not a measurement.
{"formula": "Y3Ag2Si4", "space_group": "C2/m", "property": "relaxed structure and formation energy", "method": {"name": "r²SCAN", "program": "dft", "known_error": "On alloys and other crystals with few anions or none in our tests, it missed measured formation enthalpies by 0.05 eV per atom and volumes by 1.5% on average. Its competing phases and elements may have used any of our builds. Put on one zero, their energies agreed within 0.13 meV per atom in nine of ten, but about one magnetic run in fifty ended in another state."}, "notes": ["A learned potential took the relaxation's first steps, and DFT finished it. No distortion of lower symmetry was looked for, except any that an order of spins or orbitals brings, so the crystal may be unstable against one.", "The hull is built from a list of measured and predicted phases of these elements, in the same method. Most of those were relaxed by a learned potential and then loosely by DFT, which in a few left the potential's cell as it was.", "In our tests the cohesive energies of 22 transition metals missed by 0.4 eV per atom on average, and a compound carries its elements' errors in proportion.", "The states at the Fermi level are averaged over about 0.1 eV.", "A label such as Y1 counts that element's sites, in the structure's order.", "The formation energy is relative to hcp Y (ferromagnetic in r²SCAN, unlike the real metal; the moments lower that metal by about 40 meV per Y atom), fcc Ag and diamond Si.", "Our list of phases has no other structure of this formula, so none was compared."], "values": {"formation_energy_eV_per_atom": -0.65, "energy_above_hull_meV_per_atom": 4, "cohesive_energy_eV_per_atom": 4.74, "band_gap_eV": 0.0, "states_at_fermi_level_per_eV_per_atom": 0.34, "unenhanced_sommerfeld_coefficient_mJ_per_K2_per_mol_of_atoms": 0.81, "density_g_per_cm3": 5.44, "volume_Å3_per_atom": 20.17, "magnetic_order": "none", "dimensions_of_bonding": 3, "is_polar": false, "nearest_neighbours_Å": {"Si–Si": 2.35, "Ag–Si": 2.44, "Y–Si": 3.0}, "neighbours": {"Y1": "8 Si (2 at 3.12, 4 at 3.13 and 2 at 3.16 Å) and 4 Ag at 3.17 Å", "Y2": "8 Si at 3.00 to 3.20 Å and 4 Ag (1 at 3.09, 1 at 3.14 and 2 at 3.15 Å)", "Ag": "3 Si (1 at 2.44 and 2 at 2.45 Å) and 6 Y at 3.09 to 3.17 Å", "Si1": "1 Si at 2.35 Å, 2 Ag at 2.45 Å and 6 Y at 3.11 to 3.20 Å", "Si2": "2 Si at 2.40 Å, 1 Ag at 2.44 Å and 6 Y at 3.00 to 3.15 Å"}, "shortest_distances_of_other_pairs_Å": {"Y–Y": 3.94}, "lowest_mixture_of_other_formulas": [{"formula": "Y2AgSi3", "space_group": "Imm2", "share_of_atoms": 0.667, "formation_energy_eV_per_atom": -0.66, "structure_is_by_analogy": true}, {"formula": "YAgSi", "space_group": "P-62m", "share_of_atoms": 0.333, "formation_energy_eV_per_atom": -0.641, "structure_is_from": "the Materials Project"}], "energy_above_that_mixture_meV_per_atom": 4}, "structure": {"cell": {"a": 10.744, "b": 4.228, "c": 8.22, "beta": 103.51}, "sites": [["Y", "2a", 0, 0, 0], ["Y", "4i", 0.339, 0, 0.3264], ["Ag", "4i", 0.3838, 0, 0.7181], ["Si", "4i", 0.0577, 0, 0.3951], ["Si", "4i", 0.279, 0, 0.9508]], "relaxed_in": "r²SCAN", "before_relaxation": {"source": "a calculated one from the Alexandria database", "space_group": "C2/m", "cell": {"a": 10.729, "b": 4.266, "c": 8.243, "beta": 104.32}, "sites": [["Y", "2a", 0, 0, 0], ["Y", "4i", 0.3406, 0, 0.3247], ["Ag", "4i", 0.3805, 0, 0.716], ["Si", "4i", 0.0577, 0, 0.3952], ["Si", "4i", 0.2781, 0, 0.9521]]}}, "notes_on_the_results": {"notes": ["The relaxed crystal is itself among the listed phases, one from Alexandria.", "No lower state came from starting with parallel spins."]}, "run_times": {"relaxation_and_ground_state": ["The learned potential PET-MAD, first guess at the structure, which DFT may not use (9 atoms): 17 s on 4 vCPUs (AMD EPYC).", "r²SCAN single point, 2 runs (9 atoms): 11 s (200 k-points, light settings) and 13 s (60 k-points, spin-polarised) on 4 vCPUs (AMD EPYC).", "r²SCAN single point, 3 runs (9 atoms): from 7 s to 9 s (both of those: 200 k-points, spin-polarised, light settings) on 16 vCPUs (AMD EPYC), summing to 23 s.", "r²SCAN relaxation (9 atoms, 240 k-points, 5 steps): 7 s on 16 vCPUs (AMD EPYC).", "r²SCAN single point with band energies (9 atoms, 240 k-points, bands at 353 k-points): 16 s on 16 vCPUs (AMD EPYC).", "Together these used 15 vCPU-minutes."]}}